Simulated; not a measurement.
{"material": "NbSn₂ on CdSe(0001)", "family": "metallic compounds on III–V and II–VI semiconductors", "design": {"semiconductor": "CdSe", "face": "(0001)", "contact": "NbSn2"}, "name": "NbSn₂ on CdSe(0001)", "semiconductor": "CdSe", "semiconductor_face": "(0001)", "contact": "NbSn2", "contact_structure": "relaxed from COD 1528219", "contact_space_group": "Fddd", "spin": "none, so any magnetic order is left out", "terminating_element": null, "segregated_element": null, "method": "Periodic cells of alternating semiconductor and contact, each with two interfaces and its own orientation of the contact, which takes the strain. The learned potential PET-MAD chose each cell's endings and arrangement. Our DFT code then relaxed all but the semiconductor's middle in r²SCAN (PAW, 480 eV). A barrier joins r²SCAN's Fermi level to the bulk's HSE06 band edges through the electrostatic potential in that middle, with spin–orbit coupling in the valence edge. It is the named face's, and the interface energy is the mean of that face's and the opposite one's. The interface energy is against the bulk semiconductor and the strained contact, whose strain energy is the learned potential's, at the chemical potentials given, which are in the middle of any range that is left free, and against the pure element for any added atoms. That with no reservoir has each cell at the potentials that favour it least, of those that the two crystals allow. A relaxation has settled once its forces are under 0.12 eV/Å and the next step promises under 0.03 eV, or once they are under 0.35 eV/Å and two steps have gained under 0.03 eV.", "check_against_measurements": {"summary": "This method failed its comparison with measurements on such contacts. Against 47 published barriers of cleanly laid contacts on III–V crystals, nearly all pure metals and two on an antimony-covered face, it was 0.30 eV off (root mean square), and 0.19 eV too low on average. The difference between two contacts on one crystal was 0.22 eV off, which is worse than the 0.17 eV of predicting none, though the difference between two semiconductors under one metal did beat that. These compounds, the ordered alloys and interface energies are unchecked. So these values are this method's, and aren't known to be a real contact's.", "properties": {}}, "notes": ["with one cell, the barrier is that of the arrangement found, and another search could give a different one", "on this polar face the barrier is rough, as the potential's slope in the semiconductor's middle is followed in a straight line to the face", "every interface is clean and at 0 K; the search lets the outer 3 to 4 Å of each crystal mix, which for a reactive metal can take up most or all of the contact, as that may be only 11 Å thick", "the search is short and can miss the lowest arrangement, and the barriers have no image lowering or band bending", "the k-mesh is shifted to leave out the zone's centre, so states at a band's very edge aren't sampled; a negative barrier means that the Fermi level lies in the band, and its size is rough", "VASP supplied the band edges' small steps from the k-mesh to the true extrema, and the spin–orbit shift", "the search could add or remove outer atoms, so the element that meets the contact needn't be the one that usually ends this face", "the comparison with measurements above has no II–VI crystal; in a separate one, electron barriers on ZnS, ZnTe and CdTe were nearly 0.4 eV too low"], "caution": "Some of these results are doubtful; see the notes after them.", "electron_barrier_eV": -0.21, "hole_barrier_eV": 1.62, "hse06_band_gap_eV": 1.41, "interface_energy_J_per_m2": 0.36, "interface_energy_with_no_reservoir_J_per_m2": 0.85, "values_are": "means over the cells", "cells_without_a_result": 0, "barrier_standard_error_eV": 0.14, "barrier_standard_error_is": "from the 0.14 eV by which such a contact's cells usually scatter", "chemical_potentials_against_the_elements_eV": {"Cd": -0.76, "Se": -0.76, "Nb": -0.3, "Sn": -0.15}, "cells": [{"contact_face": "(001)", "contact_strains_percent": [0.9, 0.8], "area_angstrom2": 114.5, "formula": "Cd49Nb24Se58Sn47", "electron_barrier_eV": -0.21, "hole_barrier_eV": 1.62, "interface_energy_J_per_m2": 0.36, "rough_electron_barrier_at_the_opposite_face_eV": -0.22, "depth_of_the_deepest_atom_whose_bonding_differs_from_the_bulks_angstrom": 4.2, "k_mesh": [4, 4, 1], "largest_force_eV_per_angstrom": 0.075, "relaxation_settled": true, "thickest_mixed_layer_angstrom": 0.2, "contact_atoms": 71, "contact_atoms_over_3.6_angstrom_from_the_semiconductors": 47, "structure_from_the_learned_potential": {"lattice_angstrom": [[-2.173, 11.292, 0.0], [-8.692, -7.528, 0.0], [-3.658, -5.077, 41.166]], "species": ["Sn", "Sn", "Sn", "Sn", "Nb", "Nb", "Nb", "Nb", "Nb", "Nb", "Nb", "Nb", "Sn", "Sn", "Sn", "Sn", "Se", "Sn", "Sn", "Sn", "Sn", "Sn", "Sn", "Sn", "Se", "Se", "Se", "Se", "Se", "Se", "Se", "Cd", "Cd", "Cd", "Cd", "Cd", "Cd", "Cd", "Se", "Se", "Se", "Se", "Se", "Se", "Se", "Cd", "Cd", "Cd", "Cd", "Cd", "Cd", "Cd", "Se", "Se", "Se", "Se", "Se", "Se", "Se", "Cd", "Cd", "Cd", "Cd", "Cd", "Cd", "Cd", "Se", "Se", "Se", "Se", "Se", "Se", "Se", "Cd", "Cd", "Cd", "Cd", "Cd", "Cd", "Cd", "Se", "Se", "Se", "Se", "Se", "Se", "Se", "Cd", "Cd", "Cd", "Cd", "Cd", "Cd", "Cd", "Se", "Se", "Se", "Se", "Se", "Se", "Se", "Cd", "Cd", "Cd", "Cd", "Cd", "Cd", "Cd", "Se", "Se", "Se", "Se", "Se", "Se", "Se", "Cd", "Cd", "Cd", "Cd", "Cd", "Cd", "Cd", "Se", "Se", "Se", "Se", "Se", "Se", "Se", "Se", "Sn", "Sn", "Sn", "Sn", "Nb", "Nb", "Nb", "Nb", "Nb", "Nb", "Nb", "Nb", "Sn", "Sn", "Sn", "Sn", "Sn", "Sn", "Sn", "Sn", "Sn", "Sn", "Sn", "Sn", "Sn", "Sn", "Sn", "Sn", "Nb", "Nb", "Nb", "Nb", "Nb", "Nb", "Nb", "Nb", "Sn", "Sn", "Sn", "Sn", "Sn", "Sn", "Sn", "Sn", "Sn", "Sn", "Sn", "Sn"], "cartesian_positions_angstrom": [[-0.624, 3.258, -18.725], [-6.12, 5.188, -18.613], [-4.946, -0.484, -18.582], [-1.807, 8.906, -18.578], [-5.542, 2.329, -17.8], [-1.249, 6.075, -17.68], [-8.259, 3.231, -17.735], [-8.76, -7.069, -17.624], [-7.201, -2.372, -17.595], [-4.501, -3.267, -17.562], [-2.78, 1.45, -17.602], [-3.966, 7.05, -17.541], [-3.438, 4.228, -17.291], [-7.725, 0.443, -17.263], [-6.57, -5.238, -17.167], [-2.285, -1.388, -17.077], [-8.856, -2.642, -15.588], [-0.886, 2.281, -15.566], [-6.558, 3.727, -15.556], [-5.493, -1.469, -15.396], [-9.805, 2.587, -15.415], [-2.308, 7.525, -15.325], [-5.772, 6.487, -15.309], [-4.467, 1.2, -15.344], [-2.201, -1.23, -13.06], [-8.773, -5.161, -12.909], [-2.214, 6.371, -12.851], [-4.311, 2.382, -12.858], [-6.505, -1.329, -12.817], [-8.728, 2.637, -12.846], [-6.396, 6.482, -12.684], [-6.436, 3.854, -12.07], [-8.675, 0.07, -12.017], [-2.16, 3.768, -12.006], [-6.636, -3.818, -11.971], [-0.172, -0.104, -11.849], [-4.263, -0.16, -11.823], [-4.228, 7.803, -11.764], [-6.512, 3.77, -9.389], [-2.185, 3.797, -9.355], [-8.661, 0.01, -9.355], [-6.548, -3.797, -9.324], [0.006, -0.002, -9.24], [-4.353, 0.007, -9.218], [-4.336, 7.538, -9.178], [-8.733, -5.006, -8.398], [-2.121, 6.292, -8.399], [-6.528, -1.286, -8.404], [-8.653, 2.506, -8.406], [-2.172, -1.232, -8.37], [-4.355, 2.55, -8.406], [-6.542, 6.245, -8.405], [-8.692, -5.018, -5.757], [-2.173, 6.273, -5.757], [-6.519, -1.255, -5.757], [-8.692, 2.509, -5.757], [-2.173, -1.255, -5.757], [-4.346, 2.509, -5.757], [-6.519, 6.273, -5.757], [-6.519, -3.764, -4.877], [-8.692, 0.0, -4.877], [-4.346, 0.0, -4.877], [-6.519, 3.764, -4.877], [0.0, 0.0, -4.877], [-2.173, 3.764, -4.877], [-4.346, 7.528, -4.877], [-6.519, -3.764, -2.212], [-8.692, 0.0, -2.212], [-4.346, 0.0, -2.212], [-6.519, 3.764, -2.212], [0.0, 0.0, -2.212], [-2.173, 3.764, -2.212], [-4.346, 7.528, -2.212], [-8.692, -5.018, -1.332], [-2.173, 6.273, -1.332], [-6.519, -1.255, -1.332], [-8.692, 2.509, -1.332], [-2.173, -1.255, -1.332], [-4.346, 2.509, -1.332], [-6.519, 6.273, -1.332], [-8.692, -5.018, 1.332], [-2.173, 6.273, 1.332], [-6.519, -1.255, 1.332], [-8.692, 2.509, 1.332], [-2.173, -1.255, 1.332], [-4.346, 2.509, 1.332], [-6.519, 6.273, 1.332], [-6.519, -3.764, 2.212], [-8.692, 0.0, 2.212], [-4.346, 0.0, 2.212], [-6.519, 3.764, 2.212], [0.0, 0.0, 2.212], [-2.173, 3.764, 2.212], [-4.346, 7.528, 2.212], [-6.519, -3.764, 4.877], [-8.692, 0.0, 4.877], [-4.346, 0.0, 4.877], [-6.519, 3.764, 4.877], [0.0, 0.0, 4.877], [-2.173, 3.764, 4.877], [-4.346, 7.528, 4.877], [-8.692, -5.018, 5.757], [-2.173, 6.273, 5.757], [-6.519, -1.255, 5.757], [-8.692, 2.509, 5.757], [-2.173, -1.255, 5.757], [-4.346, 2.509, 5.757], [-6.519, 6.273, 5.757], [-8.713, -5.032, 8.396], [-2.332, 6.208, 8.508], [-6.643, -1.213, 8.4], [-8.558, 2.413, 8.489], [-2.11, -1.077, 8.478], [-4.397, 2.492, 8.448], [-6.408, 6.292, 8.391], [-6.471, -3.776, 8.64], [-4.438, -0.054, 9.234], [-10.653, 3.775, 9.276], [-4.342, 7.746, 9.376], [-2.221, 3.658, 9.391], [-8.892, -0.058, 9.445], [-6.492, 3.804, 9.481], [-8.705, -1.247, 11.855], [-6.425, 5.091, 11.854], [-9.877, 4.332, 11.877], [-5.435, 8.066, 11.88], [-2.106, 8.954, 11.866], [-1.12, 3.413, 11.906], [-5.249, -0.297, 11.912], [-4.379, 2.441, 11.978], [-6.479, -3.682, 13.499], [-7.589, 1.958, 13.552], [-2.128, 0.079, 13.554], [-3.241, 5.718, 13.601], [-8.148, 4.762, 13.735], [-7.013, -0.839, 13.733], [-3.772, 8.546, 13.757], [-8.684, -5.552, 13.77], [-4.306, -1.781, 13.778], [-9.756, 0.088, 13.806], [-2.707, 2.901, 13.83], [-5.417, 3.816, 13.867], [-5.996, 6.655, 14.951], [-9.166, -2.726, 14.954], [-10.303, 2.91, 14.968], [-4.864, 1.002, 15.002], [-7.07, -5.293, 16.271], [-5.92, -2.074, 16.262], [-8.168, 0.362, 16.291], [-2.724, -1.528, 16.29], [-2.649, 7.348, 16.302], [-7.022, 3.587, 16.311], [-1.544, 1.689, 16.301], [-3.844, 4.146, 16.322], [-9.212, -2.732, 17.884], [-4.87, 1.03, 17.924], [-10.297, 2.916, 17.909], [-5.954, 6.665, 17.894], [-6.491, -3.682, 18.623], [-2.144, 0.086, 18.651], [-7.595, 1.975, 18.662], [-3.244, 5.738, 18.65], [-7.04, -0.85, 18.71], [-2.691, 2.9, 18.71], [-8.129, 4.792, 18.748], [-3.777, 8.562, 18.734], [-9.756, 0.088, 19.527], [-5.412, 3.84, 19.552], [-8.667, -5.554, 19.538], [-4.326, -1.797, 19.495], [-7.568, -2.453, 21.028], [-3.269, 1.315, 21.079], [-8.699, 3.213, 21.128], [-4.374, 6.991, 21.065], [-7.56, 6.38, 21.1], [-3.208, 10.162, 21.101], [-6.486, 0.762, 21.065], [-2.107, 4.453, 21.009]]}, "structure_relaxed_in_r2scan": {"lattice_angstrom": [[-2.173, 11.292, 0.0], [-8.692, -7.528, 0.0], [-3.668, -5.093, 41.16]], "species": ["Sn", "Sn", "Sn", "Sn", "Nb", "Nb", "Nb", "Nb", "Nb", "Nb", "Nb", "Nb", "Sn", "Sn", "Sn", "Sn", "Se", "Sn", "Sn", "Sn", "Sn", "Sn", "Sn", "Sn", "Se", "Se", "Se", "Se", "Se", "Se", "Se", "Cd", "Cd", "Cd", "Cd", "Cd", "Cd", "Cd", "Se", "Se", "Se", "Se", "Se", "Se", "Se", "Cd", "Cd", "Cd", "Cd", "Cd", "Cd", "Cd", "Se", "Se", "Se", "Se", "Se", "Se", "Se", "Cd", "Cd", "Cd", "Cd", "Cd", "Cd", "Cd", "Se", "Se", "Se", "Se", "Se", "Se", "Se", "Cd", "Cd", "Cd", "Cd", "Cd", "Cd", "Cd", "Se", "Se", "Se", "Se", "Se", "Se", "Se", "Cd", "Cd", "Cd", "Cd", "Cd", "Cd", "Cd", "Se", "Se", "Se", "Se", "Se", "Se", "Se", "Cd", "Cd", "Cd", "Cd", "Cd", "Cd", "Cd", "Se", "Se", "Se", "Se", "Se", "Se", "Se", "Cd", "Cd", "Cd", "Cd", "Cd", "Cd", "Cd", "Se", "Se", "Se", "Se", "Se", "Se", "Se", "Se", "Sn", "Sn", "Sn", "Sn", "Nb", "Nb", "Nb", "Nb", "Nb", "Nb", "Nb", "Nb", "Sn", "Sn", "Sn", "Sn", "Sn", "Sn", "Sn", "Sn", "Sn", "Sn", "Sn", "Sn", "Sn", "Sn", "Sn", "Sn", "Nb", "Nb", "Nb", "Nb", "Nb", "Nb", "Nb", "Nb", "Sn", "Sn", "Sn", "Sn", "Sn", "Sn", "Sn", "Sn", "Sn", "Sn", "Sn", "Sn"], "cartesian_positions_angstrom": [[-0.63, 3.272, -18.698], [-6.108, 5.193, -18.621], [-4.966, -0.463, -18.602], [-1.772, 8.908, -18.596], [-5.526, 2.339, -17.796], [-1.233, 6.076, -17.657], [-8.245, 3.238, -17.718], [-8.742, -7.045, -17.584], [-7.209, -2.326, -17.589], [-4.519, -3.237, -17.52], [-2.786, 1.464, -17.56], [-3.939, 7.06, -17.483], [-3.432, 4.234, -17.157], [-7.733, 0.47, -17.114], [-6.574, -5.214, -17.095], [-2.273, -1.382, -16.992], [-8.844, -2.671, -15.564], [-0.897, 2.267, -15.547], [-6.541, 3.703, -15.559], [-5.519, -1.478, -15.396], [-9.781, 2.657, -15.394], [-2.222, 7.562, -15.353], [-5.774, 6.453, -15.351], [-4.522, 1.199, -15.353], [-2.206, -1.24, -13.053], [-8.8, -5.149, -12.882], [-2.204, 6.379, -12.869], [-4.331, 2.345, -12.819], [-6.5, -1.349, -12.805], [-8.759, 2.63, -12.794], [-6.389, 6.436, -12.71], [-6.449, 3.82, -12.094], [-8.67, 0.052, -12.041], [-2.197, 3.784, -12.049], [-6.616, -3.849, -12.009], [-0.202, -0.095, -11.848], [-4.267, -0.183, -11.828], [-4.237, 7.774, -11.805], [-6.514, 3.768, -9.386], [-2.19, 3.797, -9.365], [-8.663, 0.007, -9.355], [-6.547, -3.805, -9.332], [-0.0, -0.002, -9.225], [-4.357, -0.002, -9.207], [-4.337, 7.531, -9.193], [-8.738, -4.998, -8.418], [-2.124, 6.286, -8.418], [-6.539, -1.298, -8.423], [-8.653, 2.504, -8.428], [-2.175, -1.246, -8.386], [-4.355, 2.55, -8.428], [-6.544, 6.244, -8.425], [-8.692, -5.018, -5.757], [-2.173, 6.273, -5.757], [-6.519, -1.255, -5.757], [-8.692, 2.509, -5.757], [-2.173, -1.255, -5.757], [-4.346, 2.509, -5.757], [-6.519, 6.273, -5.757], [-6.519, -3.764, -4.877], [-8.692, 0.0, -4.877], [-4.346, 0.0, -4.877], [-6.519, 3.764, -4.877], [0.0, 0.0, -4.877], [-2.173, 3.764, -4.877], [-4.346, 7.528, -4.877], [-6.519, -3.764, -2.212], [-8.692, 0.0, -2.212], [-4.346, 0.0, -2.212], [-6.519, 3.764, -2.212], [0.0, 0.0, -2.212], [-2.173, 3.764, -2.212], [-4.346, 7.528, -2.212], [-8.692, -5.018, -1.332], [-2.173, 6.273, -1.332], [-6.519, -1.255, -1.332], [-8.692, 2.509, -1.332], [-2.173, -1.255, -1.332], [-4.346, 2.509, -1.332], [-6.519, 6.273, -1.332], [-8.692, -5.018, 1.332], [-2.173, 6.273, 1.332], [-6.519, -1.255, 1.332], [-8.692, 2.509, 1.332], [-2.173, -1.255, 1.332], [-4.346, 2.509, 1.332], [-6.519, 6.273, 1.332], [-6.519, -3.764, 2.212], [-8.692, 0.0, 2.212], [-4.346, 0.0, 2.212], [-6.519, 3.764, 2.212], [0.0, 0.0, 2.212], [-2.173, 3.764, 2.212], [-4.346, 7.528, 2.212], [-6.519, -3.764, 4.877], [-8.692, 0.0, 4.877], [-4.346, 0.0, 4.877], [-6.519, 3.764, 4.877], [0.0, 0.0, 4.877], [-2.173, 3.764, 4.877], [-4.346, 7.528, 4.877], [-8.692, -5.018, 5.757], [-2.173, 6.273, 5.757], [-6.519, -1.255, 5.757], [-8.692, 2.509, 5.757], [-2.173, -1.255, 5.757], [-4.346, 2.509, 5.757], [-6.519, 6.273, 5.757], [-8.706, -5.006, 8.378], [-2.325, 6.214, 8.482], [-6.639, -1.2, 8.382], [-8.576, 2.428, 8.468], [-2.105, -1.062, 8.46], [-4.397, 2.492, 8.412], [-6.402, 6.315, 8.379], [-6.462, -3.755, 8.691], [-4.426, -0.042, 9.258], [-10.667, 3.8, 9.285], [-4.306, 7.754, 9.401], [-2.238, 3.674, 9.402], [-8.89, -0.03, 9.466], [-6.496, 3.806, 9.47], [-8.702, -1.246, 11.829], [-6.432, 5.085, 11.82], [-9.856, 4.357, 11.846], [-5.428, 8.072, 11.855], [-2.129, 8.933, 11.827], [-1.133, 3.38, 11.869], [-5.272, -0.362, 11.871], [-4.37, 2.445, 11.964], [-6.487, -3.684, 13.538], [-7.593, 1.958, 13.594], [-2.144, 0.08, 13.594], [-3.245, 5.719, 13.607], [-8.147, 4.758, 13.737], [-7.018, -0.837, 13.739], [-3.774, 8.543, 13.761], [-8.682, -5.562, 13.768], [-4.306, -1.787, 13.78], [-9.762, 0.089, 13.794], [-2.705, 2.901, 13.829], [-5.418, 3.815, 13.856], [-5.982, 6.647, 14.922], [-9.184, -2.726, 14.929], [-10.309, 2.908, 14.949], [-4.866, 0.994, 14.984], [-7.096, -5.322, 16.287], [-5.894, -2.051, 16.276], [-8.192, 0.33, 16.304], [-2.757, -1.57, 16.306], [-2.619, 7.356, 16.312], [-6.999, 3.595, 16.33], [-1.515, 1.723, 16.316], [-3.869, 4.122, 16.332], [-9.215, -2.738, 17.86], [-4.874, 1.026, 17.893], [-10.297, 2.913, 17.873], [-5.95, 6.662, 17.866], [-6.491, -3.686, 18.636], [-2.144, 0.087, 18.649], [-7.594, 1.964, 18.673], [-3.243, 5.73, 18.655], [-7.041, -0.856, 18.711], [-2.695, 2.898, 18.714], [-8.132, 4.788, 18.756], [-3.776, 8.563, 18.731], [-9.757, 0.091, 19.574], [-5.42, 3.845, 19.601], [-8.67, -5.558, 19.585], [-4.326, -1.795, 19.547], [-7.587, -2.439, 21.039], [-3.261, 1.308, 21.08], [-8.696, 3.198, 21.156], [-4.369, 6.979, 21.071], [-7.53, 6.383, 21.109], [-3.21, 10.177, 21.103], [-6.458, 0.758, 21.069], [-2.121, 4.454, 21.012]]}}], "notes_on_the_results": {"notes": ["in cell 1 the two interfaces together are rich in the semiconductor's anions, as the search could choose among a face's endings and add atoms; a real contact with fewer to draw on could have another barrier", "at electron barriers under 0.16 eV the Fermi level is inside r²SCAN's own conduction band, whose electrons may hold the barrier up", "the search could add or remove atoms at the chemical potentials given, as if from a reservoir, and the interface energy includes what that gained; had the two crystals been their only source, with pure elements left over, the same cells would give 0.85 J/m², or less if those elements reacted in turn", "the calculated gap is 0.2 to 0.4 eV narrower than the measured one"]}, "run_times": ["structure search with the learned potential PET-MAD (178 atoms): 1,401 s on 16 vCPUs (AMD EPYC).", "r²SCAN relaxation in our DFT code (178 atoms): 360 s on 60 vCPUs (AMD EPYC).", "r²SCAN single point in our DFT code (178 atoms): 1,848 s on 60 vCPUs (Intel Xeon)."]}